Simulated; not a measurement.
{"formula": "Cs2Li14Pb3O14", "space_group": "Immm", "property": "lattice thermal conductivity", "of": {"temperature_K": 600}, "method": {"name": "the phonons' Boltzmann equation with three-phonon, four-phonon and isotope scattering, and wave-like tunnelling between branches, on forces from r²SCAN", "program": "The DFT code, phono3py 4.13 and FourPhonon 1.3, with our own scripts for the force constants", "known_error": "In our tests near 300 K, some in PBEsol, crystals that were too anharmonic for this method or had imaginary modes came out at 0.3 to 4 times the measured value."}, "notes": ["The crystal is taken as perfectly ordered, and any mixing of its elements on one kind of site, as in a solid solution, would usually lower the conductivity, and greatly if their masses differ widely.", "Wavevectors q are in the reciprocal axes of the conventional cell.", "The vibrations are calculated without spin–orbit coupling, which can shift them with such heavy atoms.", "The remaining notes are on the crystal's structure and ground state.", "The gap in r²SCAN is typically 20 to 30% too narrow, by our tests."], "caution": "Some of these results are doubtful; see the notes after them.", "structure": {"cell": {"a": 7.323, "b": 7.994, "c": 12.95}, "sites": [["Cs", "4e", 0.2665, 0, 0], ["Li", "4g", 0, 0.3432, 0], ["Li", "8l", 0, 0.3543, 0.2683], ["Li", "16o", 0.2273, 0.3451, 0.1352], ["Pb", "2c", 0.5, 0.5, 0], ["Pb", "4i", 0, 0, 0.2298], ["O", "4f", 0.2056, 0.5, 0], ["O", "8l", 0, 0.1847, 0.3722], ["O", "8l", 0, 0.2208, 0.1318], ["O", "8m", 0.2908, 0, 0.2506]], "relaxed_in": "r²SCAN", "starting_structure": "a calculated one from the Materials Cloud three-dimensional crystals database, as copied in the data set Massive Atomic Diversity"}, "values": {"conductivity_W_per_m_K": null}, "ground_state": {"method": "r²SCAN", "program": "dft", "energy_above_hull_meV_per_atom": 0, "magnetic_order": "none"}, "notes_on_the_results": {"notes": ["The conductivity isn't settled, since at 600 K the calculated widths of its phonons are on average 9.8% of their frequencies, and we trust this perturbation theory only up to 8%. The fitted force constants give no imaginary phonon.", "The solution itself came to 1.74 W/(m K), as a mean over directions. That and the figures below may be far off, and count as no values. In our tests, crystals that were too anharmonic mostly came out at 0.4 to 0.9 times their measured conductivities, but CuI at 4 times. The force constants were fitted to the forces in 44 randomly displaced supercells, with Born charges found by perturbation theory with r²SCAN.", "By direction, the solution came to 1.87 W/(m K) along a, 1.68 along b and 1.67 along c.", "The heat capacity is 3.36 MJ/(m³ K). In displacements as large as classical thermal motion's, the cubic forces are 28% of the harmonic ones. The strongest bonds set that figure, which says little of a loosely held atom. Over all the modes, most of which carry little heat, the phonons' widths are on average 9.8% of their frequencies. Four-phonon collisions make 13% of the scattering of those that carry the heat.", "Half of the heat is carried by phonons below 39 cm⁻¹, and nine tenths below 155, in a spectrum that reaches 690. Half is carried by free paths of over 25 nm, in modes that hold 0.20% of the heat capacity. Half is carried by phonons that are faster than 2.6 km/s, and half by those that live longer than 7.5 ps. These medians follow whichever modes still carry the heat, so more scattering can raise them.", "By frequency, in steps of 50 cm⁻¹ from zero, the shares of the heat are 68, 19, 3, 2, 1, 2 and 1%, with 4% above 350. By branch, counted from the lowest at each wavevector, the first 6 carry 24, 35, 14, 5, 1 and 1%, and the other 93 together 19%.", "These are the 8 modes with the largest shares of the heat on this mesh of 150 wavevectors, each with its number of equivalent wavevectors, its frequency, speed and lifetime, and their joint share: branch 2 at q = (0, 0, 1/3), ×2, 28 cm⁻¹, 3.0 km/s, 39 ps, 9.2%; branch 2 at q = (1/5, 0, 0), ×2, 29 cm⁻¹, 2.9 km/s, 29 ps, 6.9%; branch 3 at q = (0, 1/5, 0), ×2, 39 cm⁻¹, 4.4 km/s, 14 ps, 6.6%; branch 1 at q = (1/5, 1/5, 0), ×4, 35 cm⁻¹, 2.6 km/s, 14 ps, 4.3%; branch 1 at q = (0, 1/5, 1/3), ×4, 35 cm⁻¹, 2.4 km/s, 16 ps, 4.3%; branch 2 at q = (0, 1/5, 1/3), ×4, 35 cm⁻¹, 2.7 km/s, 13 ps, 4.3%; branch 1 at q = (0, 1/5, 0), ×2, 23 cm⁻¹, 2.6 km/s, 25 ps, 4.2%; branch 3 at q = (1/5, 0, 0), ×2, 49 cm⁻¹, 4.5 km/s, 6.4 ps, 3.5%. The modes nearest Γ also stand for the longer waves that the mesh misses, so their shares, and those of the lowest frequencies, depend on the mesh.", "It would be 10% higher without four-phonon scattering, the same with one isotope of each element, and the same by relaxation times, which treat every collision as resisting the flow. Tunnelling between modes gives 42% of it, or 0.72 W/(m K), which is left out of the shares of the heat above. Our own correction for the longest sound waves, which phono3py's mesh samples poorly, gives 14% of the conductivity. In grains of 100 nm, whose walls scatter every phonon, it is 1.47 W/(m K), or 84% as much. That includes 0.72 W/(m K) of tunnelling, which was calculated again with the walls' scattering added to the modes' widths. Of the heat in those grains, tunnelling aside, half is carried below 43 cm⁻¹ and nine tenths below 248, and the lowest three branches carry 66%. With tunnelling, the conductivity within such a grain is 1.63 W/(m K) along a, 1.43 along b and 1.36 along c. Tunnelling isn't calculated again for the mean values without four-phonon scattering and with one isotope of each element, but is held at 0.72 W/(m K).", "By the fitted force constants, the lowest optical mode at Γ is 50 cm⁻¹, moving the atoms mostly along b, with 97% of its kinetic energy on Cs; and the lowest mode of the waves that double the cell, at q = (1/2, 0, 1/2), is 45 cm⁻¹, moving the atoms mostly along b, with 85% of its kinetic energy on Cs. A mode can be low because its atoms are heavy, so these shares needn't show which atom is held most loosely.", "At 600 K its phonons are strongly damped. Heat then also shifts their frequencies, which is left out, and can change the value by a third or more.", "A separate calculation of its harmonic spectrum, by frozen waves, found no imaginary mode at its own wavevectors."]}, "run_times": {"this_property": ["Drawing of randomly displaced supercells: 3 s on 4 vCPUs (AMD EPYC).", "r²SCAN single point, 48 runs: from 8 s (99 atoms, 4 k-points) to 29 s (165 atoms, 4 k-points) on 16 vCPUs, summing to 12 min.", "r²SCAN DFPT permittivity and Born charges with their ground state (33 atoms, 48 k-points, further k-points of its own for the field's response): 21 s on 16 vCPUs (AMD EPYC).", "phono3py and FourPhonon, phonon Boltzmann transport with three-phonon scattering and randomly sampled four-phonon processes, after a fit of force constants to given forces (33 atoms, 150 three-phonon q-points): 7.2 min on 16 vCPUs (AMD EPYC).", "Together these used 5.3 vCPU-hours."]}}